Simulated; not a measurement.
{"material": "amorphous Si₆₀N₄₀ at 2.742 g/cm³", "nominal_atomic_percent": {"N": 40.0, "Si": 60.0}, "how_its_cells_were_made": "Learned potentials (NEPs) cooled 6 melts of about 100 atoms (starting temperature 3200 to 3600 K) at 5.8 to 89 K/ps, at the stated density. Of several coolings of each, the amorphous one of lowest energy was annealed by the learned potential PET-MAD. The amorphous ones were 6 from NEP89. VASP, in r²SCAN+rVV10 without spin, then relaxed each glass's atoms at 0 K. Springs hindered gas molecules from forming while it was hot. The density is an input. So fast a quench leaves far more dangling bonds than a real film has, and the composition may really crystallise or unmix.", "cell": "Number 1 of 6. One cell's values scatter about the glass's.", "atoms_in_the_cell": {"N": 40, "Si": 60}, "structure": {"method": "A learned potential's quench, last relaxed in r²SCAN+rVV10 by our DFT code.", "cubic_cell_side_angstrom": 11.079, "positions_angstrom": {"N": [[3.64, 2.09, 3.2], [5.81, 0.81, 4.35], [5.89, 5.33, 9.79], [3.42, 8.82, 6.47], [7.62, 7.53, 9.69], [9.91, 10.71, 6.84], [5.48, 9.47, 9.17], [5.46, 7.13, 7.63], [3.07, 0.55, 5.38], [6.39, 9.62, 2.64], [2.82, 8.25, 9.24], [4.06, 1.87, 7.51], [3.75, 6.25, 5.47], [3.38, 6.35, 0.4], [1.47, 10.08, 7.21], [3.33, 4.88, 3.05], [5.75, 8.4, 5.09], [2.92, 3.47, 0.8], [5.59, 2.42, 1.15], [3.07, 0.67, 1.09], [3.96, 10.2, 3.34], [7.61, 0.27, 8.4], [4.31, 7.52, 2.86], [10.79, 10.76, 4.19], [7.29, 10.3, 0.01], [1.51, 5.0, 7.2], [7.97, 10.21, 4.85], [9.58, 9.62, 9.28], [5.91, 7.67, 0.57], [4.45, 4.52, 7.45], [6.18, 3.5, 3.68], [0.69, 10.73, 10.89], [3.74, 9.19, 0.58], [3.14, 11.02, 9.5], [7.63, 8.86, 7.28], [1.13, 1.76, 7.01], [1.54, 9.73, 2.37], [5.51, 1.17, 9.85], [2.87, 3.39, 5.48], [6.67, 2.99, 8.03]], "Si": [[2.45, 10.06, 5.73], [10.41, 11.06, 9.85], [5.11, 8.91, 3.53], [3.1, 10.2, 1.84], [2.68, 5.1, 1.43], [10.45, 7.93, 0.88], [0.33, 3.02, 3.07], [6.84, 3.11, 2.16], [9.33, 8.0, 9.82], [0.25, 7.26, 4.29], [4.29, 7.63, 1.11], [10.25, 6.66, 8.22], [7.05, 4.09, 9.36], [7.46, 8.73, 5.54], [6.59, 5.19, 3.85], [4.62, 7.65, 6.19], [3.85, 9.5, 9.89], [6.44, 10.83, 9.63], [7.07, 10.94, 3.56], [4.8, 5.79, 8.56], [0.2, 10.1, 1.34], [2.95, 6.56, 9.77], [6.32, 2.37, 4.96], [0.99, 9.52, 4.03], [8.57, 2.06, 5.51], [3.97, 1.42, 9.15], [0.13, 3.79, 10.33], [0.81, 6.75, 6.64], [6.52, 8.22, 8.47], [7.0, 8.97, 1.15], [8.69, 10.1, 7.88], [8.66, 5.05, 7.86], [9.44, 11.04, 5.22], [5.29, 3.03, 7.04], [8.42, 1.32, 2.39], [4.14, 0.67, 4.05], [8.0, 1.87, 7.8], [2.16, 8.54, 7.65], [1.02, 5.5, 9.02], [8.6, 7.48, 2.15], [6.8, 6.44, 10.81], [6.55, 2.21, 10.78], [2.67, 3.4, 3.74], [10.12, 3.69, 4.96], [0.32, 0.22, 7.61], [0.57, 6.19, 1.98], [7.88, 5.24, 1.57], [9.82, 3.14, 8.58], [2.75, 1.86, 6.39], [10.61, 0.76, 2.79], [3.88, 2.17, 1.51], [8.36, 0.66, 0.18], [0.32, 3.35, 6.91], [4.36, 6.04, 3.82], [3.15, 4.85, 6.38], [10.29, 4.38, 1.43], [8.4, 5.26, 5.4], [2.1, 0.62, 10.73], [2.31, 2.86, 10.31], [8.99, 7.31, 4.5]]}}, "density": {"method": "It's an input.", "g_per_cm3": 2.74}, "pressure": {"method": "The static pressure at that density, in r²SCAN+rVV10 by our DFT code.", "known_error": "It was within 1.5 GPa of VASP's in 19 films. It depends on the quench, and isn't a prediction of a deposited film's stress.", "gpa": -0.4}, "thermal_conductivity": {"method": "Calculated by the harmonic theory of Allen and Feldman, in r²SCAN+rVV10 without spin, by our plane-wave PAW DFT code. That relaxed the cell's atoms again at its volume, to 0.003 eV/Å, and found its force constants by perturbation theory, at 500 eV and the k-point (¼, ¼, ¼). They were interpolated to 4×4×4 wavevectors. The long-ranged forces of the Born charges are left out in this cell, and the levels there are smeared by 0.05 eV. A mode's diffusivity sums its couplings to the others by the heat flux, and we gave that sum's delta function a Gaussian's standard deviation of 1.5 meV, which is four spacings of the lower half of the modes. The modes have Bose–Einstein statistics, and the structure is frozen at every temperature. Anharmonicity, the long free paths of sound waves, any electrons' heat and a film's interfaces are left out.", "known_error": "It failed its check, and can read far too low. For 17 films of silicon nitride, silicon and carbon at room temperature, it gave a median 0.7 of the measured value, and 0.4 to 1.0 for eight in ten. It told them apart no better than one constant does. Hydrogenated silicon came out at a third of the measured value, and a bulk diamond-like carbon at under a tenth. Three carbon films read 0.8 to 1.5 at room temperature, and 0.4 to 0.9 at 100 K.", "cautions": ["Some of these results are doubtful; see the notes after them."], "at_300_k_w_per_m_k": 1.1, "along_x_y_and_z_at_300_k_w_per_m_k": [1.02, 1.11, 1.18], "by_temperature_w_per_m_k": {"100 K": 0.497, "150 K": 0.747, "200 K": 0.915, "250 K": 1.03, "300 K": 1.1, "400 K": 1.2, "500 K": 1.25, "600 K": 1.28}, "notes_on_the_results": {"cautions": ["In this cell, halving or doubling the Gaussian changes the value at 100 K by 19%.", "Its response to a field was very uneven, or off by over 10% by the program's estimate, so it was run again without the field."]}}, "run_times": ["r²SCAN+rVV10 relaxation, perturbation theory with a field and Allen–Feldman sums in our DFT code (100 atoms): 742 s on 16 vCPUs (AMD EPYC).", "r²SCAN+rVV10 relaxation, perturbation theory and Allen–Feldman sums in our DFT code (100 atoms): 382 s on 16 vCPUs (AMD EPYC)."]}